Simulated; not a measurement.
{"material": "amorphous SiO₂/largely crystalline HfO₂ with an oxide layer of Sn", "family": "dipole layers between amorphous silica and largely crystalline hafnia", "design": {"dopant": "Sn", "codopant": null, "share": 50}, "added_cations_1e14_per_cm2": {"Sn": 7.26}, "method": "Learned potentials made this structure. NEP89 quenched the two films, and PET-MAD relaxed them, and then, with every mass set to 25 u, melted the middle of the stack at 5000 K, held it at 3200 K for 4.5 ps, cooled it to 1400 K in 9 ps and then to 100 K, and relaxed it. r²SCAN at 500 eV (PAW, Γ point, dipole correction) then relaxed it for up to 12 steps, towards 0.12 eV/Å. Atoms tagged 0 stayed where the potentials put them, and those tagged 2 moved as one body. The undoped stacks' and crystalline oxides' values were calculated beforehand in the DFT code, with the same PAW files. A threshold shift is the vacuum step of a blank, which is the same stack with a layer of HfO₂, less this stack's.", "check_against_measurements": "This method missed its check: for six elements, differences between mean shifts were 0.32 V off, where 0.25 was allowed and predicting no change gives 0.44. That supports a large change's direction, and not its size. The other quantities are unchecked. No measured shift was compared for Sn.", "limits": "There is no silicon channel, gate metal or fixed charge, and the layer was put at the interface by hand. The potentials have no explicit long-range electrostatics. PET-MAD's energies favour large dipoles more than r²SCAN's do, so it probably exaggerates differences between layers. The slab's free faces can set its gap. The melt's height is fixed by an assumed volume for each oxide, which the added thickness mostly repeats.", "note": "This is one small glass. Its step scatters from glass to glass by 0.6 to 1.2 V, depending on the layer, so only the mean of many is a prediction. A state's shares are as the DFT code divides it among the atoms, and another division would give other shares.", "zero_of_the_shifts": "The blank only adds HfO₂ to HfO₂, which should shift nothing, yet its vacuum step lies 0.26 ± 0.05 V from that of the stack with no layer, for an unknown cause. So the zero of these shifts is unsure by about that much, and those from the blank were mostly more negative than the measured ones. This layer's mean shift is negative from the blank and positive from the stack with no layer, so the calculation doesn't show which way it moves a threshold.", "threshold_shift_of_all_cells_V": {"mean": -0.005, "standard_error": 0.066, "cells": 121, "mean_from_the_stack_with_no_layer": 0.246}, "r2SCAN": {"vacuum_step_hafnia_less_silica_eV": -1.821, "slab_gap_eV": 3.021, "highest_filled_state_shares": {"Si": 0.0, "O": 0.95, "Hf": 0.05, "Sn": 0.0}, "lowest_empty_state_shares": {"Si": 0.04, "O": 0.59, "Hf": 0.04, "Sn": 0.33}, "threshold_shift_V": 0.425, "largest_force_left_eV_per_angstrom": 0.117, "dopants": {"Sn": {"effective_coordination_number": 4.83, "oxygen_bond_angstrom": 2.011, "share_of_its_oxygens_on_Si": 0.53, "share_of_its_oxygens_on_Hf": 0.41}}, "Si_O_Si_bridges": 38, "oxygens_on_one_Si": 20, "O_O_bonds": 0}, "structure_from_the_learned_potentials": {"cell_angstrom": [10.5, 10.5, 29.0], "elements": "Si O O Si O O O O O O O O O O Si O O O O Si O Si O Si O O O Si O O Si O Si Si O O O O O Si O O Si Si Si Si Si O O O O O O Si Si O O O Si Si Si Si O O O O O O Si Si O O O O Hf O O Hf Hf O O Hf O O O O O Hf Hf O O Hf Hf O O Hf O O O O O Hf O O O Hf Hf Hf O O Hf O O O Hf O O O O O O O O Hf O Hf Hf Hf Hf O O O O O O O O Hf Hf Hf Hf O O O O O O O O Sn Sn O O O O Sn O Sn O O O O Sn O O Sn Sn Sn", "tags": "100111110011010010000000101011011001100100010100000110010011110011111001221221222221111112221121211121212221121212221122112211212111221212221111111111111111111111111111", "positions_angstrom": [[6.193, 5.667, 9.512], [6.033, 1.217, 6.143], [3.886, 8.082, 8.459], [7.582, 5.679, 16.55], [3.115, 7.999, 12.003], [1.559, 7.679, 17.893], [10.002, 0.465, 9.681], [7.113, 4.401, 9.933], [4.447, 2.524, 7.869], [1.002, 2.716, 5.106], [5.289, 5.884, 10.861], [8.289, 2.36, 11.475], [8.086, 0.843, 7.828], [1.629, 8.078, 9.7], [3.244, 1.565, 8.399], [6.092, 9.52, 7.675], [3.144, 3.093, 12.344], [9.304, 9.105, 7.877], [6.905, 5.936, 5.871], [1.547, 9.244, 5.71], [5.449, 5.414, 8.122], [9.769, 4.477, 8.338], [0.288, 3.91, 7.238], [2.596, 6.413, 5.833], [7.516, 1.859, 14.207], [10.462, 9.365, 5.43], [7.948, 9.473, 10.049], [6.982, 0.121, 6.845], [6.264, 1.713, 18.224], [7.033, 7.052, 9.312], [2.14, 1.703, 5.721], [0.978, 6.486, 11.649], [7.462, 0.322, 13.7], [4.805, 9.402, 8.646], [7.857, 9.764, 5.777], [9.205, 3.282, 9.236], [6.378, 0.137, 12.527], [8.753, 5.523, 7.648], [1.642, 5.239, 5.235], [6.156, 6.161, 12.234], [5.622, 3.816, 5.97], [9.032, 7.354, 5.814], [8.516, 5.862, 6.084], [3.277, 3.782, 13.825], [4.952, 2.414, 6.319], [2.554, 1.835, 11.505], [9.152, 8.893, 6.242], [4.192, 6.049, 5.813], [2.104, 0.169, 5.169], [2.278, 7.878, 5.128], [9.487, 4.816, 5.223], [2.829, 1.994, 9.896], [9.298, 7.315, 10.618], [5.515, 5.344, 6.486], [2.284, 7.912, 8.21], [5.227, 9.441, 10.202], [2.138, 6.531, 7.388], [2.01, 1.713, 7.357], [8.812, 10.262, 8.876], [1.617, 7.955, 11.319], [10.214, 5.986, 10.763], [8.414, 3.713, 10.611], [3.814, 0.082, 8.237], [1.738, 9.137, 7.313], [0.164, 5.445, 9.316], [0.96, 1.868, 11.796], [9.375, 4.769, 11.42], [7.217, 9.834, 14.951], [7.807, 7.899, 10.456], [0.465, 4.179, 5.648], [3.65, 2.209, 5.371], [7.16, 7.013, 15.757], [7.31, 10.134, 23.828], [2.062, 3.123, 23.845], [7.836, 8.588, 19.719], [2.063, 10.128, 23.833], [4.506, 6.62, 23.894], [2.24, 8.23, 19.8], [5.935, 3.123, 22.354], [9.75, 3.127, 23.891], [7.31, 3.131, 23.821], [0.69, 10.129, 22.361], [9.752, 6.63, 23.885], [10.153, 1.945, 16.466], [1.412, 10.055, 20.166], [9.984, 1.197, 18.906], [3.325, 3.063, 20.227], [10.358, 3.106, 18.201], [7.498, 4.974, 19.788], [2.062, 6.63, 23.844], [4.506, 3.118, 23.889], [0.692, 3.13, 22.37], [2.346, 4.793, 19.752], [8.628, 3.361, 19.269], [10.075, 4.878, 22.076], [5.485, 10.261, 18.294], [2.098, 8.376, 21.882], [6.223, 10.106, 20.197], [4.075, 4.702, 18.385], [4.802, 3.547, 14.321], [7.347, 8.378, 21.876], [9.728, 10.255, 17.342], [10.073, 8.379, 22.07], [0.906, 6.662, 20.223], [2.102, 4.881, 21.888], [8.605, 8.378, 23.458], [3.354, 1.371, 23.467], [7.993, 1.228, 19.728], [6.326, 8.282, 18.163], [7.348, 4.886, 21.872], [2.037, 1.432, 19.71], [4.505, 10.121, 23.892], [7.798, 10.391, 18.089], [9.751, 10.128, 23.884], [8.601, 1.378, 23.455], [7.345, 1.379, 21.87], [6.628, 5.458, 17.918], [6.098, 6.55, 20.211], [10.074, 1.382, 22.072], [4.819, 1.372, 22.07], [3.885, 0.953, 18.909], [7.476, 4.343, 15.674], [4.824, 4.874, 22.079], [3.354, 8.37, 23.467], [6.188, 3.369, 20.26], [4.954, 6.715, 18.558], [8.602, 4.878, 23.459], [1.547, 1.637, 15.944], [5.936, 10.124, 22.359], [0.825, 3.141, 20.207], [1.807, 2.404, 17.915], [8.788, 10.103, 20.508], [2.098, 1.383, 21.882], [4.822, 8.372, 22.076], [4.635, 9.906, 16.423], [7.312, 6.63, 23.838], [2.754, 5.316, 13.769], [0.693, 6.629, 22.367], [5.941, 6.624, 22.364], [3.357, 4.872, 23.472], [10.308, 6.671, 18.408], [9.846, 9.317, 15.619], [1.424, 0.554, 14.322], [3.849, 8.691, 18.605], [3.446, 6.548, 19.938], [1.956, 8.19, 14.827], [7.024, 7.539, 11.872], [5.299, 6.42, 13.548], [7.053, 4.837, 12.587], [3.462, 7.111, 13.9], [5.878, 8.496, 15.495], [0.68, 9.091, 12.067], [2.393, 3.086, 14.982], [1.548, 10.329, 17.064], [9.554, 8.559, 18.395], [0.443, 9.435, 14.023], [9.048, 0.0, 13.094], [4.804, 2.875, 18.9], [8.723, 6.596, 19.775], [4.22, 7.301, 16.145], [4.614, 8.864, 13.903], [0.897, 4.899, 18.291], [4.703, 9.689, 12.063], [9.106, 5.683, 17.134], [3.245, 0.455, 11.973], [9.763, 1.023, 11.52], [6.7, 3.603, 14.071], [2.808, 8.795, 16.666]]}, "structure_after_r2SCAN": {"cell_angstrom": [10.5, 10.5, 29.0], "elements": "Si O O Si O O O O O O O O O O Si O O O O Si O Si O Si O O O Si O O Si O Si Si O O O O O Si O O Si Si Si Si Si O O O O O O Si Si O O O Si Si Si Si O O O O O O Si Si O O O O Hf O O Hf Hf O O Hf O O O O O Hf Hf O O Hf Hf O O Hf O O O O O Hf O O O Hf Hf Hf O O Hf O O O Hf O O O O O O O O Hf O Hf Hf Hf Hf O O O O O O O O Hf Hf Hf Hf O O O O O O O O Sn Sn O O O O Sn O Sn O O O O Sn O O Sn Sn Sn", "tags": "100111110011010010000000101011011001100100010100000110010011110011111001221221222221111112221121211121212221121212221122112211212111221212221111111111111111111111111111", "positions_angstrom": [[6.159, 5.723, 9.506], [6.033, 1.217, 6.143], [3.886, 8.082, 8.459], [7.256, 5.874, 16.37], [3.012, 8.17, 11.977], [1.215, 8.105, 17.609], [9.987, 0.486, 9.691], [7.075, 4.465, 9.945], [4.447, 2.524, 7.869], [1.002, 2.716, 5.106], [5.222, 5.968, 10.821], [8.222, 2.418, 11.453], [8.086, 0.843, 7.828], [1.587, 8.11, 9.67], [3.244, 1.565, 8.399], [6.092, 9.52, 7.675], [3.054, 3.349, 12.194], [9.304, 9.105, 7.877], [6.905, 5.936, 5.871], [1.547, 9.244, 5.71], [5.449, 5.414, 8.122], [9.769, 4.477, 8.338], [0.288, 3.91, 7.238], [2.596, 6.413, 5.833], [7.406, 2.044, 14.098], [10.462, 9.365, 5.43], [7.912, 9.514, 10.033], [6.982, 0.121, 6.845], [5.904, 2.18, 17.946], [6.983, 7.111, 9.294], [2.14, 1.703, 5.721], [0.918, 6.567, 11.642], [7.31, 0.504, 13.61], [4.805, 9.402, 8.646], [7.857, 9.764, 5.777], [9.164, 3.308, 9.239], [6.189, 0.331, 12.485], [8.753, 5.523, 7.648], [1.642, 5.239, 5.235], [6.063, 6.268, 12.2], [5.622, 3.816, 5.97], [9.032, 7.354, 5.814], [8.516, 5.862, 6.084], [3.11, 3.998, 13.694], [4.952, 2.414, 6.319], [2.476, 2.015, 11.462], [9.152, 8.893, 6.242], [4.192, 6.049, 5.813], [2.104, 0.169, 5.169], [2.278, 7.878, 5.128], [9.487, 4.816, 5.223], [2.851, 2.016, 9.882], [9.238, 7.335, 10.593], [5.515, 5.344, 6.486], [2.284, 7.912, 8.21], [5.174, 9.483, 10.218], [2.138, 6.531, 7.388], [2.01, 1.713, 7.357], [8.812, 10.271, 8.871], [1.524, 8.039, 11.281], [10.173, 6.022, 10.754], [8.374, 3.773, 10.601], [3.814, 0.082, 8.237], [1.738, 9.137, 7.313], [0.151, 5.45, 9.328], [0.869, 2.135, 11.629], [9.336, 4.812, 11.424], [7.092, 10.124, 14.96], [7.758, 7.949, 10.443], [0.465, 4.179, 5.648], [3.65, 2.209, 5.371], [7.012, 7.22, 15.541], [6.92, 10.583, 23.506], [1.672, 3.572, 23.524], [7.445, 9.007, 19.428], [1.673, 10.576, 23.511], [4.116, 7.068, 23.572], [1.876, 8.687, 19.504], [5.545, 3.572, 22.032], [9.36, 3.575, 23.57], [6.92, 3.579, 23.5], [0.3, 10.577, 22.04], [9.362, 7.079, 23.563], [9.714, 2.319, 16.15], [1.036, 10.505, 19.847], [9.583, 1.614, 18.558], [2.933, 3.495, 19.896], [9.918, 3.591, 17.846], [7.165, 5.404, 19.491], [1.672, 7.079, 23.522], [4.116, 3.566, 23.567], [0.302, 3.578, 22.049], [1.961, 5.223, 19.444], [8.269, 3.746, 19.085], [9.685, 5.326, 21.754], [5.103, 10.752, 17.992], [1.708, 8.824, 21.56], [5.808, 10.479, 19.868], [3.659, 5.142, 18.057], [4.586, 3.654, 14.295], [6.957, 8.826, 21.555], [9.257, 10.655, 17.013], [9.683, 8.828, 21.748], [0.516, 7.12, 19.903], [1.712, 5.329, 21.567], [8.215, 8.827, 23.137], [2.964, 1.819, 23.145], [7.65, 1.668, 19.437], [5.98, 8.698, 17.706], [6.958, 5.334, 21.551], [1.622, 1.885, 19.358], [4.115, 10.569, 23.57], [7.386, 10.816, 17.805], [9.361, 10.577, 23.563], [8.211, 1.827, 23.134], [6.955, 1.827, 21.548], [6.208, 5.793, 17.664], [5.768, 7.058, 19.876], [9.684, 1.83, 21.75], [4.429, 1.82, 21.748], [3.492, 1.433, 18.532], [7.17, 4.492, 15.587], [4.434, 5.323, 21.757], [2.964, 8.818, 23.146], [5.772, 3.867, 19.948], [4.545, 7.093, 18.248], [8.212, 5.326, 23.137], [1.107, 1.947, 15.653], [5.546, 10.572, 22.037], [0.435, 3.586, 19.877], [1.339, 2.841, 17.576], [8.395, 10.522, 20.212], [1.708, 1.831, 21.56], [4.432, 8.82, 21.754], [4.306, 10.27, 16.139], [6.922, 7.078, 23.516], [2.606, 5.539, 13.734], [0.303, 7.077, 22.045], [5.551, 7.073, 22.042], [2.967, 5.32, 23.15], [9.948, 7.103, 18.133], [9.648, 9.381, 15.506], [0.847, 0.837, 14.052], [3.512, 9.145, 18.365], [3.061, 6.978, 19.64], [1.837, 8.484, 14.642], [6.964, 7.62, 11.857], [5.144, 6.44, 13.479], [6.981, 4.955, 12.556], [3.392, 7.296, 13.876], [5.755, 8.781, 15.544], [0.539, 9.176, 11.967], [2.124, 3.282, 14.733], [1.25, 10.73, 16.794], [9.162, 8.992, 18.13], [0.184, 9.538, 13.888], [8.847, 0.077, 12.974], [4.426, 3.342, 18.578], [8.367, 7.036, 19.494], [3.986, 7.588, 16.067], [4.625, 8.949, 13.819], [0.554, 5.345, 17.979], [4.543, 9.849, 12.022], [8.73, 5.762, 17.109], [3.116, 0.665, 12.094], [9.735, 1.139, 11.497], [6.474, 3.721, 13.968], [2.53, 9.203, 16.439]]}, "run_times": ["melt and quench of 2 cells with the learned potential PET-MAD, 64 runs (168 atoms): 2,210 to 6,397 s each on 4 vCPUs (AMD EPYC, Intel Xeon).", "r²SCAN relaxation, 126 runs (168 atoms): 108 to 1,826 s each on 16 vCPUs (AMD EPYC, Intel Xeon).", "HSE06 single point, 4 runs (168 atoms): 455 to 894 s each on 16 vCPUs (AMD EPYC, Intel Xeon)."]}